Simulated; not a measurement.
{"formula": "Y4RuGa", "space_group": "C2/c", "property": "relaxed structure and formation energy", "method": {"name": "r²SCAN", "program": "dft", "known_error": "On alloys and other crystals with few anions or none in our tests, it missed measured formation enthalpies by 0.05 eV per atom and volumes by 1.5% on average. Its competing phases and elements may have used any of our builds. Put on one zero, their energies agreed within 0.13 meV per atom in nine of ten, but about one magnetic run in fifty ended in another state."}, "notes": ["A learned potential took the relaxation's first steps, and DFT finished it. No distortion of lower symmetry was looked for, except any that an order of spins or orbitals brings, so the crystal may be unstable against one.", "The hull is built from a list of measured and predicted phases of these elements, in the same method. Most of those were relaxed by a learned potential and then loosely by DFT, which in a few left the potential's cell as it was.", "In our tests the cohesive energies of 22 transition metals missed by 0.4 eV per atom on average, and a compound carries its elements' errors in proportion.", "The states at the Fermi level are averaged over about 0.1 eV.", "A label such as Y1 counts that element's sites, in the structure's order.", "The formation energy is relative to hcp Y (ferromagnetic in r²SCAN, unlike the real metal; the moments lower that metal by about 40 meV per Y atom), hcp Ru and α-Ga.", "Our list of phases has no other structure of this formula, so none was compared."], "caution": "Some of these results are doubtful; see the notes after them.", "values": {"formation_energy_eV_per_atom": -0.407, "energy_above_hull_meV_per_atom": 53, "cohesive_energy_eV_per_atom": 4.68, "band_gap_eV": 0.0, "states_at_fermi_level_per_eV_per_atom": 0.84, "unenhanced_sommerfeld_coefficient_mJ_per_K2_per_mol_of_atoms": 1.97, "density_g_per_cm3": 5.5, "volume_Å3_per_atom": 26.49, "magnetic_order": "ferromagnetic", "kind_of_order_is_decided_in_this_method": false, "net_moment_μB_per_formula_unit": 0.61, "dimensions_of_bonding": 3, "is_polar": false, "nearest_neighbours_Å": {"Y–Ru": 2.78, "Y–Ga": 3.05}, "neighbours": {"Y1": "2 Ru at 2.98 and 2.99 Å, 2 Ga at 3.05 and 3.11 Å and 7 Y at 3.45 to 3.65 Å", "Y2": "2 Ru at 2.78 and 2.88 Å, 2 Ga at 3.08 and 3.14 Å and 7 Y at 3.45 to 3.63 Å", "Ru": "8 Y at 2.78 to 2.99 Å and 2 Ru at 3.13 Å", "Ga": "8 Y at 3.05 to 3.14 Å"}, "lowest_mixture_of_other_formulas": [{"formula": "Y5Ru2", "space_group": "C2/c", "share_of_atoms": 0.583, "formation_energy_eV_per_atom": -0.323, "structure_is_from": "the Materials Project"}, {"formula": "Y3Ga2", "space_group": "I4/mcm", "share_of_atoms": 0.417, "formation_energy_eV_per_atom": -0.653, "structure_is_from": "the Materials Project"}], "energy_above_that_mixture_meV_per_atom": 53}, "structure": {"cell": {"a": 8.944, "b": 13.291, "c": 6.269, "beta": 121.43}, "sites": [["Y", "8f", 0.1214, 0.1779, 0.0909], ["Y", "8f", 0.212, 0.4367, 0.2996], ["Ru", "4e", 0, 1.0005, 0.25], ["Ga", "4e", 0, 0.6325, 0.25]], "relaxed_in": "r²SCAN", "before_relaxation": {"source": "a calculated one from the Alexandria database", "space_group": "C2/c", "cell": {"a": 8.941, "b": 13.263, "c": 6.228, "beta": 120.13}, "sites": [["Y", "8f", 0.1204, 0.177, 0.0883], ["Y", "8f", 0.2111, 0.4345, 0.3026], ["Ru", "4e", 0, 0.9999, 0.25], ["Ga", "4e", 0, 0.6322, 0.25]]}}, "notes_on_the_results": {"notes": ["The magnetic order is undecided, since the lowest states are too close to rank with confidence. DFT often gives a metal weak moments that the real one lacks, so this one's may not be real."]}, "run_times": {"relaxation_and_ground_state": ["The learned potential PET-MAD, first guess at the structure, which DFT may not use (12 atoms): 12 s on 4 vCPUs (AMD EPYC).", "r²SCAN single point, 2 runs (12 atoms): 16 s (120 k-points, light settings) and 50 s (36 k-points, spin-polarised) on 4 vCPUs (AMD EPYC).", "r²SCAN single point, 11 runs (12 atoms): from 15 s (320 k-points) to 84 s (120 k-points, spin-polarised, light settings) on 16 vCPUs (AMD EPYC), summing to 5.7 min.", "r²SCAN relaxation, 3 runs (12 atoms): from 13 s (120 k-points, 4 steps) to 69 s (120 k-points, spin-polarised, 6 steps) on 16 vCPUs (AMD EPYC), summing to 1.7 min.", "r²SCAN single point with band energies (12 atoms, 288 k-points, bands at 222 k-points, spin-polarised): 90 s on 16 vCPUs (AMD EPYC).", "Together these used 2.5 vCPU-hours."]}}